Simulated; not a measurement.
{"formula": "Sr3NiGe2O8", "space_group": "P-3m1", "property": "magnetic ground state among collinear orders", "method": {"name": "r²SCAN+U (U = 2.4 eV on Ni)", "program": "dft", "known_error": "On oxides and halides with a U in our tests, it told rightly whether a magnet has a net moment or is an antiferromagnet in 158 of 184, missed measured ordered moments by 0.3 μB on average, and gave an order to 10 of 11 that really have none. Its competing phases and elements may have used any of our builds. Put on one zero, their energies agreed within 0.13 meV per atom in nine of ten, but about one magnetic run in fifty ended in another state."}, "notes": ["The moments are spins alone, and a site's is that within a sphere whose radius is about 0.4 of its atom's shortest bond.", "In our tests on oxides of divalent Mn or Ni, the gap in r²SCAN with a U was mostly too narrow, by up to 1.8 eV.", "The nearest spins form triangles, whose three spins can't all be opposed. So a non-collinear order, which this search leaves out, may be lower."], "caution": "Some of these results are doubtful; see the notes after them.", "structure": {"cell": {"a": 5.554, "c": 7.055}, "sites": [["Sr", "1a", 0, 0, 0], ["Sr", "2d", "1/3", "2/3", 0.3551], ["Ni", "1b", 0, 0, 0.5], ["Ge", "2d", "1/3", "2/3", 0.7879], ["O", "2d", "1/3", "2/3", 0.0296], ["O", "6i", 0.1666, 0.8334, 0.6851]], "relaxed_in": "r²SCAN+U (U = 2.4 eV on Ni)", "starting_structure": "a calculated one from the Alexandria database"}, "values": {"magnetic_order": "antiferromagnetic", "kind_of_order_is_decided_in_this_method": true, "net_moment_μB_per_formula_unit": 0.0, "site_moments_μB": {"Ni": [1.73, -1.73]}, "list_of_orders": [{"order": "the ground state's order (spins opposed in 2/3 of the Ni–Ni pairs at 5.55 Å and none at 7.06 Å)", "energy_meV_per_magnetic_atom": -3.7}, {"order": "spins opposed in 2/3 of the Ni–Ni pairs at 5.55 Å and all at 7.06 Å", "energy_meV_per_magnetic_atom": -3.7}, {"order": "spins opposed in none of the Ni–Ni pairs at 5.55 Å and all at 7.06 Å", "energy_meV_per_magnetic_atom": 0.0}, {"order": "parallel spins", "energy_meV_per_magnetic_atom": 0}]}, "ground_state": {"method": "r²SCAN+U", "program": "dft", "energy_above_hull_meV_per_atom": 44}, "notes_on_the_results": {"notes": ["By their coarse meshes of k-points, the list's energies can be several meV off.", "Spins are opposed in 2/3 of the Ni–Ni pairs at 5.55 Å and in none at 7.06 Å. The spins form alternating (100) layers, 4.8 Å apart.", "This is the lowest state found from five collinear starts. The list's distances and energies, per Ni, are from rougher runs with fewer k-points, on the structure relaxed from parallel spins. With the full k-points, and relaxed only where that promised a gain, this state lies 3.7 meV per Ni below parallel spins. Relaxing this order promised next to no gain, so its structure is the one to which the parallel start relaxed. The list leaves out the state without moments, which lies at +2595."]}}